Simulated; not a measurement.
{"formula": "FeCo5", "space_group": "P4/mmm", "property": "plasma frequency and Fermi velocity", "method": {"name": "r²SCAN", "program": "The DFT code and BoltzTraP2 26.3.1", "known_error": "In our tests on 28 metals, its plasma frequencies missed the measured ones by 13% in the median and were mostly too high, most of all in the magnets Fe and FeSn, at 1.7 and 2.6 times the measured."}, "notes": ["BoltzTraP2 interpolated the bands from 304 irreducible k-points. The sums over the Fermi surface are at 300 K, without spin–orbit coupling. The plasma frequency is Drude's, unscreened. All electrons are taken to have one mean free path λ, which isn't calculated. Correlations that make electrons heavier are left out.", "These are the figures of the magnetic order that is given, and can change much with that order.", "The remaining notes are on the crystal's structure and ground state.", "r²SCAN puts the magnetic metals Cr, Fe and Co too low in energy beside many of their compounds, so one that has been made can seem unstable, most of all where that element is among its competing phases.", "r²SCAN can give a metal moments that are too large, or that the real one lacks, and can choose the wrong order."], "caution": "The crystal's structure or ground state is in some doubt; see the notes after the results.", "structure": {"cell": {"a": 2.479, "c": 10.73}, "sites": [["Fe", "1a", 0, 0, 0], ["Co", "1d", 0.5, 0.5, 0.5], ["Co", "2g", 0, 0, 0.3357], ["Co", "2h", 0.5, 0.5, 0.1751]], "relaxed_in": "r²SCAN", "starting_structure": "a calculated one from the Alexandria database"}, "values": {"plasma_frequency_eV": 7.18, "rms_fermi_velocity_1e5_m_per_s": 5.95, "resistivity_times_mean_free_path_1e-16_ohm_m2": 7.32, "lowest_plasma_frequency_eV": 6.72, "highest_plasma_frequency_eV": 7.4, "resistivity_times_mean_free_path_along_best_axis_1e-16_ohm_m2": 6.4, "resistivity_times_mean_free_path_along_worst_axis_1e-16_ohm_m2": 10.2, "spin_polarisation_of_current_percent": 53}, "ground_state": {"method": "r²SCAN", "program": "dft", "energy_above_hull_meV_per_atom": 74, "magnetic_order": "ferromagnetic"}, "notes_on_the_results": {"notes": ["The plasma frequency is 7.40 eV in the ab plane and 6.72 along c, with a root mean square of 7.18.", "The resistivity times λ is 6.40 × 10⁻¹⁶ Ω m² in the ab plane and 10.2 along c, with a harmonic mean of 7.32.", "The mean plasma frequency is 6.28 eV for the majority spin and 3.48 eV for the minority spin, which add in squares. In these sums the two spins have 0.12 and 0.49 states per eV and atom, with root-mean-square velocities of 11.6 and 3.23 × 10⁵ m/s. With one relaxation time, the current's spin polarisation is 53%, in favour of the majority spin.", "The remaining notes are on the crystal's structure and ground state.", "Another structure of this formula, one from Alexandria in space group Cmmm, lies 14 meV per atom below the crystal."]}, "run_times": {"this_property": ["r²SCAN single point with band energies (6 atoms, 1,350 k-points, bands at 112 k-points, spin-polarised): 28 s on 4 vCPUs (AMD EPYC).", "r²SCAN single point with band energies, 2 runs (6 atoms, 1,350 k-points, spin-polarised): 17 s (bands at 320 k-points) and 21 s (bands at 304 k-points) on 16 vCPUs (AMD EPYC).", "BoltzTraP2, band interpolation and Boltzmann transport, 2 runs (6 atoms): 31 s (16 bands, 112 irreducible k-points) and 35 s (17 bands, 304 irreducible k-points) on 4 vCPUs (AMD EPYC).", "Together these used 16 vCPU-minutes."]}}